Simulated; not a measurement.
{"formula": "CrOSe", "space_group": "C2/m", "property": "band gap and magnetic moments under pressure", "method": {"name": "r²SCAN, from cells of slightly less and more volume with the shape and atoms relaxed, at 0 K", "program": "dft", "known_error": "In our tests of r²SCAN on nine mostly stiff crystals without moments, the gap's dE/d ln V was on average 1.0 eV from the measured one and its dE/dP 7 meV per GPa, though a soft crystal's error per GPa can be many times that, and those tests say nothing of a magnet's slopes."}, "notes": ["The remaining notes are on the crystal's structure and ground state.", "r²SCAN can choose the wrong magnetic order, or give one to a crystal that really has none."], "caution": "Some of these results are doubtful; see the notes after them.", "structure": {"cell": {"a": 14.544, "b": 3.382, "c": 3.894, "beta": 102.95}, "sites": [["Cr", "4i", 0.1925, 0, 0.1993], ["O", "4i", 0.2216, 0, 0.7265], ["Se", "4i", 0.431, 0, 0.7735]], "relaxed_in": "r²SCAN", "starting_structure": "a calculated one from the Alexandria database"}, "values": {"gap_slope_with_pressure_meV_per_GPa": 5.7, "gap_slope_with_log_volume_eV": -0.6, "least_direct_gap_slope_with_log_volume_eV": 0.21, "log_moment_slope_with_log_volume": 0.42, "hydrostatic_bulk_modulus_GPa": 106}, "ground_state": {"method": "r²SCAN", "program": "dft", "energy_above_hull_meV_per_atom": 190, "band_gap_eV": 1.21, "magnetic_order": "antiferromagnetic"}, "notes_on_the_results": {"notes": ["With 2% less and more volume (steps of 0.02 in ln V), and the shape and atoms relaxed, in the same magnetic order, the pressure changes by +2.21 and −2.03 GPa, which is a bulk modulus of 106 GPa. Each 1% of volume changes a by 0.33%, b by 0.44% and c by 0.23%, and the angles too.", "The r²SCAN gap changes by +12 meV when squeezed and by −13 meV when stretched, so dE/d ln V is −0.60 eV and dE/dP is 5.7 meV per GPa.", "The least direct gap changes by −5 meV when squeezed and by +4 meV when stretched, so its dE/d ln V is 0.21 eV and its dE/dP is −2.0 meV per GPa.", "The integral of the spin density's size, which is 1.10 μB per atom, changes by −0.83% when squeezed and by +0.86% when stretched, so d ln m/d ln V is 0.42.", "A slope of under 1 eV in the volume is within the method's error, so even its sign is unsure.", "The remaining notes are on the crystal's structure and ground state.", "Without a U, the gap in r²SCAN of a compound with moments on an open d shell can be several times too narrow."]}, "run_times": {"this_property": ["r²SCAN relaxation in a fixed cell, 7 runs (6 atoms, 392 k-points, spin-polarised): from 14 s (2 steps) to 29 s (5 steps) on 16 vCPUs (AMD EPYC), summing to 2.6 min.", "r²SCAN single point with band energies (6 atoms, 392 k-points, bands at 65 k-points, spin-polarised): 30 s on 4 vCPUs (AMD EPYC).", "r²SCAN single point with band energies, 2 runs (6 atoms, 392 k-points, bands at 65 k-points, spin-polarised): 11 to 13 s each on 16 vCPUs (AMD EPYC).", "Together these used 49 vCPU-minutes."]}}